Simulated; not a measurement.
{"formula": "MgZnS2", "space_group": "P-4m2", "property": "point defect", "of": {"defect": "Al on Mg's site"}, "method": {"name": "DD-RSH-CAM supercell at one k-point, with the atoms held where r²SCAN left them after a search in PBEsol, and corrected for its size", "program": "VASP 6.6.1, with our DFT code for the band gap and the permittivities, and pydefect 0.10.1 for the correction", "known_error": "Seventeen donors' levels were 0.19 eV from measured ones on average, but the six deeper than 0.1 eV were 0.4 off and the worst 1.7."}, "notes": ["Charges from +1 to −1 were calculated, in a supercell of 48 atoms whose images lie 10.3 Å apart. There, at one mean-value k-point, away from Γ, VASP relaxed nine defect structures with PBEsol, and then, with r²SCAN, the best at each charge that the defect held. A relaxation stops, often at its first step in the second functional, once it is predicted to gain under 4 meV more in the first or 8 meV in the second, and that gain is counted. One that runs out of steps may have up to 50 meV left. The size correction (after Kumagai and Oba) uses a static permittivity of 7.2 to 7.5 by axis.", "Only the nearest neighbours are listed, so longer bonds may be left out.", "The remaining notes are on the crystal's structure and ground state.", "The gap in r²SCAN is typically 20 to 30% too narrow, by our tests."], "caution": "Some of these results are doubtful; see the notes after them.", "structure": {"cell": {"a": 3.901, "c": 5.545}, "sites": [["Mg", "1a", 0, 0, 0], ["Zn", "1c", 0.5, 0.5, 0.5], ["S", "2g", 0, 0.5, 0.2626]], "relaxed_in": "r²SCAN", "starting_structure": "a calculated one from the Materials Project"}, "values": {"host_band_gap_eV": 4.71, "stable_charges": [1, -1], "further_charges_may_be_stable": true, "transition_levels": [{"charges": "+1/-1", "above_valence_band_eV": 4.63, "below_conduction_band_eV": 0.08}]}, "ground_state": {"method": "r²SCAN", "program": "our DFT code", "energy_above_hull_meV_per_atom": 31, "magnetic_order": "none"}, "notes_on_the_results": {"notes": ["VASP then ran DD-RSH-CAM on three of the defect's structures and on the perfect cell, with the atoms held. Those are the states that were stable in r²SCAN or might become so, and the hybrid hasn't tested any other charge. The valence-band top is the perfect cell's highest level, moved by r²SCAN's step from its k-point to the true top, and the gap of 4.7 eV is DD-RSH-CAM's by our DFT code. DD-RSH-CAM's share of exact exchange falls from 100% at short range to 22% at long range, which is the inverse of the crystal's electronic permittivity, and is half way between at 0.4 Å.", "As the Fermi level rises through the gap, the defect's charge goes from +1 to −1. (+1/−1) lies 4.63 eV above the valence-band top and 0.08 eV below the conduction-band bottom. It takes more than one electron at once, but there the charge 0 lies 0.02 eV higher by a hydrogen-like estimate, so near that a negative U isn't shown.", "Counting from the valence-band top, the study from r²SCAN's energies, in HSE06's gap of 3.8 eV, has (+1/0) shallow, about 0.06 eV from the conduction-band bottom by a hydrogen-like model.", "At a charge of +1, it has 4 S at 2.29 Å, where Mg had 4 S at 2.43 Å. At a charge of −1, it has 4 S at 2.33 to 2.61 Å and 1 Zn at 2.48 Å, where Mg had 4 S at 2.43 Å, and lies 0.5 Å off the site, and one Zn atom has moved 1.2 Å towards the defect's site.", "In DD-RSH-CAM some of the charge is in a band at a charge of 0, so that state is left out.", "A charge of 0 came out stable in r²SCAN, and here its energy is only an estimate, so the level that skips it may be false.", "The level (+1/−1) lies so near the conduction-band bottom that the charge −1 may not be stable."]}, "run_times": {"this_property": ["Our DFT code, r²SCAN DFPT permittivity and Born charges with their ground state (4 atoms, 96 k-points, further k-points of its own for the field's response): 17 s on 4 vCPUs (Intel Xeon Platinum 8488C).", "Our DFT code, RPA@r²SCAN dielectric matrix at one q-point with its ground state (4 atoms, 4 k-points, 757 empty bands, 150 eV screening cutoff): 4 s on 4 vCPUs (AMD EPYC).", "Our DFT code, DD-RSH-CAM single point (4 atoms, 64 k-points): 5 s on 16 vCPUs (AMD EPYC).", "Our DFT code, r²SCAN single point (4 atoms, 96 k-points): 4 s on 4 vCPUs (AMD EPYC).", "Our DFT code, HSE06 single point (4 atoms, 64 k-points): 4 s on 16 vCPUs (AMD EPYC).", "Our DFT code, r²SCAN single point with band energies (4 atoms, 216 k-points, bands at 4 k-points): 5 s on 4 vCPUs (Intel Xeon 6975P-C).", "Our DFT code, r²SCAN DFPT Γ-point phonons, permittivity and Born charges with their ground state (4 atoms, 96 k-points, further k-points of its own for the field's response): 24 s on 4 vCPUs (Intel Xeon 6975P-C).", "pydefect, finite-size charge corrections, 13 runs: 2 to 3 s each on 4 vCPUs, summing to 29 s.", "Its runs, timed or not, include those on the perfect crystal, and the semilocal search for the defect's structures."]}}